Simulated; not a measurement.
{"fragment": "O", "formula": "O", "covered_by": "O*, 22 in the cell, or 20.5 a nm²", "face": "RuAl(100)", "about": "Part of a network of reactions for the thermal atomic layer deposition of RuAl on itself. The slab was cut from the crystal at rev-vdW-DF2's lattice (a = 2.993 Å), and is 8.8 Å thick, with its lowest 57% of atoms held and Al outermost. In rev-vdW-DF2 it had the lowest surface energy of 8 endings of 5 low-index faces that aren't polar, each in its smallest cell, at chemical potentials midway between those of the film's equilibria with its two neighbouring solids. In rev-vdW-DF2's tests of this slab with Cl, CO and an adatom, a finer k-mesh than the energies' moved an energy of adsorption by up to 0.02 eV (0.9%), a wider cell (where the site was the same) by 0.02 eV (0.9%), and more held layers by 0.02 eV (1.2%), where the percentages are of those energies' mean size.", "method": "Plane-wave PAW DFT in our DFT code. rev-vdW-DF2 made the structures and vibrations, from starts that learned potentials proposed, and r²SCAN+rVV10, optB88-vdW and RPBE are single points on those structures. optB88-vdW is close kin to rev-vdW-DF2, so their agreement shows little. RPBE has no dispersion, so it binds large fragments too weakly, to the slab and to each other. A star marks what is adsorbed. Energies are electronic, with no zero-point energy unless they say so. PET-MAD ran with D3 dispersion. The slab is Al48Ru36, with its lowest 48 atoms held, in a cell of 1.07 nm² by 25 Å, with a dipole correction. Its k-mesh is 2×2 shifted for structures and 3×3 for energies, which are extrapolated from a Gaussian smearing of 0.2 eV. Each energy had a search for lower electronic states. rev-vdW-DF2's also tested for a magnet, and the other methods have spin only where it found one. In a bond or a structure the slab's atoms are marked (s) and the layer's (l), and z is from the slab's highest atom under the layer alone. Atoms count as bonded within 1.22 times the sum of their covalent radii plus 0.1 Å, and hollows of different stacking aren't told apart. Wavenumbers are with the slab held still, so by the reduced mass the stretch of a bond to one of its atoms is too low, by up to about half where that atom is much the lighter. The layer is held still too, so the stretch of a heavy atom's bond to one of its light atoms can be several times too low. The layer's copies are spectators, and whatever the equation names is added to them. Every structure has that same count, which stay whole on the slab but are arranged anew, and its energy is taken against the layer alone, as its own search arranged it, which needn't be the lowest way. What is added can squeeze the spectators into the rest of a small cell, which can cost more than on a wide face at this coverage. Only a metal atom that is added, bare or in a complex, may bond to spectators, and not if one of its ligands is their like. Any other bond to one counts as another species, and so as another step. Whether such a layer would form, or last at a process's temperature, isn't tested here.", "the_layer_alone_in_rev-vdW-DF2": {"copies_by_their_bonds": {"O to 2 Al and 2 Ru": 10, "O to 2 Al": 8, "O to 3 Al": 3, "O to 3 Al and 1 Ru": 1}, "copies_under_a_slab_atom": 10, "it_rebuilds_the_face": "It moves atoms of the slab by up to about 1.5 Å."}, "known_errors": ["Against 9 binding energies of H, O and small molecules on Ru, Rh and Ir, derived from measurements, the mean absolute error was 0.33 eV (29% of the mean size) in rev-vdW-DF2, 0.49 (43%) in r²SCAN+rVV10, 0.33 (29%) in optB88-vdW and 0.29 (25%) in RPBE. In rev-vdW-DF2, all of them were too strong. RPBE's error is mostly that of NH₃ and two alkanes, which it binds too weakly or not at all. In rev-vdW-DF2, 7 differences between them of over 0.2 eV (0.61 on average) were 25% off, and 100% had the right sign. So rev-vdW-DF2 missed our pass mark (0.2 eV and 25%, with differences under 50% off and 85% right in sign). Trends between faces are barely tested. No measured case had a halogen, a precursor or a large ligand, or was on Mo or a compound.", "That check is of clean faces. Among spectators only two values were checked, water's binding among O on Ru and CO's barrier to burning among O on Rh (with 0.44 of a layer, against the measured 0.5), and the mean absolute error was 0.18 eV (20% of the mean size) in rev-vdW-DF2, 0.33 (37%) in r²SCAN+rVV10, 0.18 (21%) in optB88-vdW and 0.27 (30%) in RPBE. These are too few for a pass.", "A lower arrangement may exist. A fragment that is no step's reactant has seldom had such a start.", "Of 161 random states and tops on covered faces, a search twice as long from another seed found one lower by over 0.1 eV for 29 (18%), by 1.12 eV at most, and only a higher one for 25. It found one for 1 of the 2 that had none.", "In 14 random cases with no spin in the narrower cells, VASP's r²SCAN+rVV10 gave the saddles' heights over their two ends within 0.008 eV of this program's on average (1.0% of their mean size), and 0.04 eV at worst."], "search": "The learned potential PET-MAD relaxed 56 starts, and then 32 changes to the lowest. Some were set aside, as two spectators came within bonding distance (23 starts); it bonded to a spectator (4 starts). Another learned potential relaxed the lowest again. DFT relaxed 2 of the proposed structures.", "reaction": "H2O(g) → O* + H2(g)", "its_energy_eV": {"covered": {"rev-vdW-DF2": -1.31, "r²SCAN+rVV10": -1.73, "optB88-vdW": -1.53, "RPBE": -0.66, "range": "1.07 eV, 82% of their mean size (0.42 eV without RPBE)", "signs": "agree"}, "clean": {"rev-vdW-DF2": -1.11, "r²SCAN+rVV10": -0.95, "optB88-vdW": -1.3, "RPBE": -0.82}}, "rise_from_the_clean_face_eV": {"rev-vdW-DF2": -0.2, "r²SCAN+rVV10": -0.78, "optB88-vdW": -0.23, "RPBE": 0.16, "range": "0.94 eV, 274% of their mean size (0.58 eV without RPBE)", "signs": "differ, but only by RPBE's"}, "in_rev-vdW-DF2": {"bonded": "O to 2 Al and 2 Ru", "bonded_on_the_clean_face": "O to 2 Al", "bonds_to_the_slab_Å": {"O1–Al(s)": [1.87, 1.9], "O1–Ru(s)": [2.07, 2.12]}, "bader_charge_e": -1.36, "work_function_eV": {"the_layer_alone": 6.69, "with_it": 7.14}, "wavenumbers_cm-1": "440 489 552", "to_the_nearest_spectators_Å": ["O1–O(l) 2.70", "O1–O(l) 2.72", "O1–O(l) 2.81"], "structure_Å": "O1 0.00 0.00 -1.26; Ru(s) 0.83 1.28 -2.74; Ru(s) -0.83 -1.21 -2.72; Al(s) -1.32 0.61 -0.04; Al(s) 1.27 -0.74 -0.11; O(l) -0.39 1.87 0.64; O(l) 0.32 -1.90 0.66; O(l) -2.38 1.49 -1.35"}, "notes_on_the_results": {"doubts": ["O*, with the layer, moves an atom of the slab by about 1.42 Å, so it doesn't simply lie on the face as that was cut.", "In rev-vdW-DF2 1 of 2 starts of O* didn't stay as they were. The lowest of those moved an atom of the surface by 2.2 Å, 0.00 eV above the given state."]}, "run_times": ["a search for a fragment's layers with the learned potential PET-MAD (109 atoms): 3,048 s on 16 vCPUs (AMD EPYC).", "anneals by molecular dynamics, and relaxations with a learned potential, and not DFT (106 atoms): 99 s on one shared H100.", "relaxations with a learned potential, and not DFT, 2 runs (106 to 107 atoms): 1 to 2 s each on one shared H100.", "rev-vdW-DF2 relaxation of a slab in our DFT code, 7 runs (106 to 107 atoms): 50 to 214 s each on 16 vCPUs (AMD EPYC, Intel Xeon).", "rev-vdW-DF2 single point on a slab in our DFT code, with a search for lower electronic states, 3 runs (106 to 107 atoms): 62 to 494 s each on 16 vCPUs (AMD EPYC, Intel Xeon).", "a search for a fragment's poses with the learned potential PET-MAD (85 atoms): 59 s on 16 vCPUs (AMD EPYC).", "a search for a fragment's poses among spectators with the learned potential PET-MAD (107 atoms): 581 s on 16 vCPUs (Intel Xeon).", "r²SCAN+rVV10 single point on a slab in our DFT code, with a search for lower electronic states, 2 runs (106 to 107 atoms): 94 to 123 s each on 16 vCPUs (AMD EPYC).", "optB88-vdW single point on a slab in our DFT code, with a search for lower electronic states, 2 runs (106 to 107 atoms): 42 to 74 s each on 16 vCPUs (AMD EPYC, Intel Xeon).", "RPBE single point on a slab in our DFT code, with a search for lower electronic states, 2 runs (106 to 107 atoms): 37 to 39 s each on 16 vCPUs (AMD EPYC).", "rev-vdW-DF2 force constants of an adsorbate by finite differences in our DFT code (107 atoms): 420 s on 16 vCPUs (Intel Xeon)."]}